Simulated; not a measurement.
{"formula": "Na4(O2)F5", "space_group": "C2/m", "property": "electric field gradients and quadrupole couplings", "method": {"name": "r²SCAN", "program": "dft", "known_error": "In our tests on 74 crystals, none a known magnet or with a U, 83 quadrupole couplings lay typically 10% from the measured ones, but small ones can be far off, and in four salts with nearly degenerate d orbitals Fe's Mössbauer splittings were mostly 1.6 to 3 times too large."}, "notes": ["The gradients are for atoms at rest. Vzz is the tensor's principal value of largest size. A coupling is the size of eQVzz/h, for the isotope's tabulated quadrupole moment Q (Stone, IAEA, INDC(NDS)-0833, 2021). A site's number counts its element's sites in the structure's order.", "The gradients are those of the magnetic state, whose order, uneven filling of the orbitals or slight distortion can give a site a gradient or an asymmetry that the structure's symmetry forbids. Where it makes a site's atoms differ, the largest is given. An NQR line leaves out the hyperfine field of that order, which would split it.", "The remaining notes are on the crystal's structure and ground state.", "r²SCAN can choose the wrong magnetic order, or give one to a crystal that really has none."], "caution": "The crystal's structure or ground state is in some doubt; see the notes after the results.", "structure": {"cell": {"a": 11.514, "b": 3.336, "c": 8.167, "beta": 120.82}, "sites": [["Na", "4i", 0.2081, 0, 0.2976], ["Na", "4i", 0.4117, 0, 0.1062], ["O", "4i", 0.0088, 0, 0.5762], ["F", "2a", 0, 0, 0], ["F", "4i", 0.2113, 0, 0.8221], ["F", "4i", 0.377, 0, 0.6152]], "relaxed_in": "r²SCAN", "starting_structure": "a calculated one from the Alexandria database"}, "values": {"sites": {"Na1": {"Vzz_1e21_V_per_m2": 0.53, "asymmetry": 0.54, "Vzz_axis": "at 66° to its shortest bond (to F)", "isotope": "23Na", "quadrupole_coupling_size_MHz": 1.32, "highest_NQR_line_MHz": 0.693}, "Na2": {"Vzz_1e21_V_per_m2": -0.75, "asymmetry": 0.25, "Vzz_axis": "at 28° to its shortest bond (to F)", "isotope": "23Na", "quadrupole_coupling_size_MHz": 1.89, "highest_NQR_line_MHz": 0.956}, "O": {"Vzz_1e21_V_per_m2": -15.9, "asymmetry": 0.14, "isotope": "17O", "quadrupole_coupling_size_MHz": 9.83, "highest_NQR_line_MHz": 2.94}, "F1": {"Vzz_1e21_V_per_m2": 0.68, "asymmetry": 0.59}, "F2": {"Vzz_1e21_V_per_m2": 6.21, "asymmetry": 0.13}, "F3": {"Vzz_1e21_V_per_m2": 1.76, "asymmetry": 0.75}}}, "ground_state": {"method": "r²SCAN", "program": "dft", "energy_above_hull_meV_per_atom": 53, "magnetic_order": "ferromagnetic", "kind_of_order_is_decided_in_this_method": false}, "notes_on_the_results": {"notes": ["The remaining notes are on the crystal's structure and ground state.", "The magnetic order is undecided, since the lowest states are too close to rank with confidence.", "The gap depends on the order: in r²SCAN and on the same k-points, another state, with opposed spins and no net moment, has a gap that is 0.06 eV wider.", "Where a spin is spread over several atoms, as here, the gap in r²SCAN was typically about half of HSE06's in our tests."]}, "run_times": {"this_property": ["r²SCAN single point with electric field gradients (11 atoms, 384 k-points, spin-polarised): 24 s on 16 vCPUs (Intel Xeon)."]}}